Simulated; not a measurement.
{"formula": "Sc12FeAl3", "space_group": "Cmmm", "property": "orbital make-up of the electronic states", "method": {"name": "r²SCAN, with Löwdin's projections of the states", "program": "our DFT code", "known_error": "In our tests on 61 crystals, our DFT code and VASP agreed within 0.05 eV on a centre and 1 point on a share nine times in ten, but another choice of orbitals often changes a share by 10 to 60% of itself, and typically moves a centre by 0.1 eV, or by 0.3 for an early metal's d and 0.7 for a metal's p."}, "notes": ["Our DFT code projects the states on free atoms' orbitals, made orthogonal by Löwdin's method, and our own script averages over energy, so counts and shares are approximate.", "A shell's centre is the mean energy of the middle 80% of its filled states, over all its element's atoms, and its marks are the means around their 10% and 90% points. Its count includes its share of the bonds, so a formally empty shell has one too.", "Energies are from the Fermi level, and states are counted down to −12 eV, or −17 for Sc 3d and Al 3p. A shell may have gaps between its marks, so its centre is a mean and needn't be a level. Weight in a distant band can pull a mark far out, and the centre too.", "Densities of states are of both spins, and are converged to about 5%, except beside narrow peaks and in dips. Those at the Fermi level are averaged over about 0.1 eV, so beside a steep edge they take in its tail.", "The rest of the states lies in shells that aren't named, such as most elements' outer s, or in no orbital, as between the atoms. Most metals' empty p shells aren't projected on, so their neighbours' counts and shares take in part of that weight.", "The d shell of Sc is wide enough to take in part of the neighbours' states, so its weight in the filled states and at the Fermi level can be too high.", "The remaining notes are on the crystal's structure and ground state.", "r²SCAN puts the magnetic metals Cr, Fe and Co too low in energy beside many of their compounds, so one that has been made can seem unstable, most of all where that element is among its competing phases.", "r²SCAN can give a metal moments that are too large, or that the real one lacks, and can choose the wrong order."], "values": {"filled_shells": {"Sc 3d": {"electrons_per_atom": 1.9, "centre_eV": -1.14, "lower_mark_eV": -3.0, "upper_mark_eV": -0.2}, "Fe 3d": {"electrons_per_atom": 6.5, "centre_eV": -2.85, "lower_mark_eV": -3.8, "upper_mark_eV": -0.7}, "Al 3p": {"electrons_per_atom": 2.8, "centre_eV": -1.86, "lower_mark_eV": -3.6, "upper_mark_eV": -0.8}}, "states_at_the_fermi_level_per_eV_per_atom": 0.78, "mean_states_per_eV_per_atom_in_ranges_from_the_fermi_level": {"−1.5 to 0 eV": 1.02, "−0.3 to 0 eV": 0.87, "0 to 0.3 eV": 0.93, "0 to 1.5 eV": 1.29}, "shares_at_the_fermi_level_percent": {"Sc 3d": 81, "Fe 3d": 5, "Al 3p": 4, "the rest": 10}, "states_at_the_fermi_level_per_eV_per_atom_of_its_element": {"Sc 3d": 0.84, "Fe 3d": 0.61, "Al 3p": 0.18}}, "structure": {"cell": {"a": 8.872, "b": 34.982, "c": 4.457}, "sites": [["Sc", "4e", 0.25, 0.25, 0], ["Sc", "4g", 0.2315, 0, 0], ["Sc", "4i", 0, 0.0622, 0], ["Sc", "4i", 0, 0.1862, 0], ["Sc", "4i", 0, 0.3137, 0], ["Sc", "4i", 0, 0.4435, 0], ["Sc", "8p", 0.2461, 0.3754, 0], ["Sc", "8q", 0.248, 0.4406, 0.5], ["Sc", "8q", 0.2497, 0.3139, 0.5], ["Fe", "2c", 0.5, 0, 0.5], ["Fe", "2d", 0, 0, 0.5], ["Al", "4j", 0, 0.124, 0.5], ["Al", "4j", 0, 0.2499, 0.5], ["Al", "4j", 0, 0.3768, 0.5]], "relaxed_in": "r²SCAN", "starting_structure": "a calculated one from the Alexandria database"}, "ground_state": {"method": "r²SCAN", "program": "our DFT code", "energy_above_hull_meV_per_atom": 81, "magnetic_order": "ferrimagnetic"}, "notes_on_the_results": {"notes": ["Within 1.5 eV of the Fermi level the density of states, per eV and atom and averaged over about 0.1 eV, is highest (1.56) at −1.05 eV. It stays above half of that from −1.38 to −0.58 eV. Within 1.5 eV of the Fermi level it is lowest (0.66) at the lower end of that range.", "The remaining notes are on the crystal's structure and ground state.", "The crystal's relaxation began in space group P4/mmm with 16 atoms in the primitive cell, and didn't keep that symmetry."]}, "run_times": {"this_property": ["Our DFT code, r²SCAN single point with density of states (32 atoms, 128 k-points, 960-point k-mesh for the density of states, spin-polarised): 13 min on 16 vCPUs (Intel Xeon)."]}}